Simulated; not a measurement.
{"formula": "Fe2ScF9", "space_group": "P-3m1", "property": "infrared spectrum", "method": {"name": "r²SCAN+U (U = 2.5 eV on Fe), from the harmonic vibrations at Γ and the Born charges, with those charges from Berry phases, and with the electronic permittivity in HSE06", "program": "dft", "known_error": "In our tests of r²SCAN on 200 measured infrared and Raman lines of 41 crystals, half of the frequencies were within 1.6% and nine in ten within 7%, soft ones worst, but no intensity was compared with a measurement; none of those tests was on a magnet."}, "notes": ["In our tests HSE06's electronic permittivity was 5% below the measured one in MnO, and 7 to 25% below PBEsol+U's in four oxides.", "By symmetry, the optical modes are 3A1g + 4Eg, seen in Raman spectra alone; 5A2u + 7Eu, seen in infrared spectra alone; and 2A1u + A2g, seen in neither.", "Only a few kinds of bond are examined in naming a mode's motion, so it may also stretch others.", "The lines are at their harmonic, transverse frequencies. Stability away from Γ wasn't calculated. Intensities are areas, averaged over directions and for a mole of the formula as it's written. A relative one has the largest as 100, and is null where symmetry forbids the line. Brackets give the direction of the field that is absorbed. Only the main shares of the kinetic energy are given.", "The remaining notes are on the crystal's structure and ground state.", "In our tests on five chlorides and bromides, the gap in r²SCAN with a U was up to 1.5 eV too narrow. We have tested no fluoride, whose gap may be several eV too narrow.", "r²SCAN+U can choose the wrong magnetic order, or give one to a crystal that really has none."], "structure": {"cell": {"a": 5.535, "c": 6.786}, "sites": [["Fe", "2d", "1/3", "2/3", 0.3394], ["Sc", "1a", 0, 0, 0], ["F", "3f", 0.5, 0, 0.5], ["F", "6i", 0.1702, 0.8298, 0.1729]], "relaxed_in": "r²SCAN+U (U = 2.5 eV on Fe)", "starting_structure": "a calculated one, made by putting other elements into a structure from the Materials Project or the Crystallography Open Database and relaxing it with the learned potential PET-OMat"}, "values": {"infrared_active_lines": 12, "strongest_line_cm-1": 501, "its_intensity_km_per_mol": 2821, "total_intensity_km_per_mol": 6137, "highest_polar_longitudinal_frequency_cm-1": 692, "lines": [{"frequency_cm-1": 60, "symmetry": "A1u", "relative_intensity": null, "raman_active": false, "kinetic_energy": "F 100%"}, {"frequency_cm-1": 70, "symmetry": "Eu (⊥ c)", "relative_intensity": 0, "raman_active": false, "kinetic_energy": "F 99%"}, {"frequency_cm-1": 72, "symmetry": "A2g", "relative_intensity": null, "raman_active": false, "kinetic_energy": "F 100%"}, {"frequency_cm-1": 84, "symmetry": "Eg", "relative_intensity": null, "raman_active": true, "kinetic_energy": "F 99%"}, {"frequency_cm-1": 150, "symmetry": "Eu (⊥ c)", "relative_intensity": 0, "raman_active": false, "kinetic_energy": "F 100%"}, {"frequency_cm-1": 151, "symmetry": "A1u", "relative_intensity": null, "raman_active": false, "kinetic_energy": "F 100%"}, {"frequency_cm-1": 204, "symmetry": "Eu (⊥ c)", "relative_intensity": 41, "raman_active": false, "kinetic_energy": "F 62%, Fe 25%"}, {"frequency_cm-1": 204, "symmetry": "A2u (∥ c)", "relative_intensity": 20, "raman_active": false, "kinetic_energy": "F 62%, Fe 26%"}, {"frequency_cm-1": 231, "symmetry": "Eg", "relative_intensity": null, "raman_active": true, "kinetic_energy": "F 97%"}, {"frequency_cm-1": 234, "symmetry": "A1g", "relative_intensity": null, "raman_active": true, "kinetic_energy": "F 86%"}, {"frequency_cm-1": 243, "symmetry": "Eu (⊥ c)", "relative_intensity": 0, "raman_active": false, "kinetic_energy": "F 98%"}, {"frequency_cm-1": 245, "symmetry": "A2u (∥ c)", "relative_intensity": 0, "raman_active": false, "kinetic_energy": "F 93%"}, {"frequency_cm-1": 316, "symmetry": "Eg", "relative_intensity": null, "raman_active": true, "kinetic_energy": "Fe 85%"}, {"frequency_cm-1": 327, "symmetry": "Eu (⊥ c)", "relative_intensity": 0, "raman_active": false, "kinetic_energy": "Sc 55%, Fe 27%, F 18%"}, {"frequency_cm-1": 331, "symmetry": "A1g", "relative_intensity": null, "raman_active": true, "kinetic_energy": "Fe 78%, F 22%"}, {"frequency_cm-1": 357, "symmetry": "A2u (∥ c)", "relative_intensity": 0, "raman_active": false, "kinetic_energy": "Sc 57%, Fe 27%, F 16%"}, {"frequency_cm-1": 452, "symmetry": "Eu (⊥ c)", "relative_intensity": 4, "raman_active": false, "kinetic_energy": "F 84%", "motion": "stretches Fe–F and Sc–F"}, {"frequency_cm-1": 479, "symmetry": "Eg", "relative_intensity": null, "raman_active": true, "kinetic_energy": "F 90%", "motion": "stretches Fe–F and Sc–F"}, {"frequency_cm-1": 499, "symmetry": "A2u (∥ c)", "relative_intensity": 52, "raman_active": false, "kinetic_energy": "F 86%", "motion": "stretches Fe–F"}, {"frequency_cm-1": 501, "symmetry": "Eu (⊥ c)", "relative_intensity": 100, "raman_active": false, "kinetic_energy": "F 86%", "motion": "stretches Fe–F"}, {"frequency_cm-1": 661, "symmetry": "A2u (∥ c)", "relative_intensity": 0, "raman_active": false, "kinetic_energy": "F 91%", "motion": "stretches Fe–F"}, {"frequency_cm-1": 667, "symmetry": "A1g", "relative_intensity": null, "raman_active": true, "kinetic_energy": "F 92%", "motion": "stretches Fe–F and Sc–F"}]}, "ground_state": {"method": "r²SCAN+U", "program": "dft", "energy_above_hull_meV_per_atom": 12, "magnetic_order": "antiferromagnetic"}, "notes_on_the_results": {"notes": ["The Born charges, as means over directions and each element's atoms, are 3.79 for Fe, 4.12 for Sc and −1.30 for F. A line's dipole needn't follow from the mean Born charges, since their principal values run from −2.66 to −0.62 for F."]}, "run_times": {"this_property": ["r²SCAN+U finite-difference Γ-point phonons with their ground state (12 atoms, 4×4×4 k-mesh, spin-polarised): 2.2 min on 16 vCPUs (Intel Xeon).", "r²SCAN+U single point with Berry-phase polarisation, 10 runs (12 atoms, 4×4×4 k-mesh, spin-polarised): 20 to 36 s each on 4 vCPUs (Intel Xeon), summing to 4.8 min.", "HSE06 single point (12 atoms, 18 k-points, spin-polarised): 18 s on 16 vCPUs (Intel Xeon).", "HSE06 DFPT permittivity and Born charges with their ground state (12 atoms, 18 k-points, further k-points of its own for the field's response, spin-polarised): 2.8 min on 16 vCPUs (Intel Xeon).", "Together these used 1.7 vCPU-hours."]}}